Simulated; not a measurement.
{"formula": "Ba2CaZn", "space_group": "P4/mmm", "property": "electric field gradients and quadrupole couplings", "method": {"name": "r²SCAN", "program": "dft", "known_error": "These runs use the DFT code's usual PAW data, as the ground state did."}, "notes": ["The gradients are for atoms at rest. Vzz is the tensor's principal value of largest size. A coupling is the size of eQVzz/h, for the isotope's tabulated quadrupole moment Q (Stone, IAEA, INDC(NDS)-0833, 2021).", "The gradients are those of the magnetic state, whose order, uneven filling of the orbitals or slight distortion can give a site a gradient or an asymmetry that the structure's symmetry forbids. Where it makes a site's atoms differ, the largest is given. An NQR line leaves out the hyperfine field of that order, which would split it."], "caution": "Some of these results are doubtful; see the notes after them.", "values": {"sites": {"Ba": {"Vzz_1e21_V_per_m2": -0.38, "asymmetry": 0.0, "isotope": "137Ba", "quadrupole_coupling_size_MHz": 2.17, "highest_NQR_line_MHz": 1.09}, "Ca": {"Vzz_1e21_V_per_m2": 0.12, "asymmetry": 0.0, "isotope": "43Ca", "quadrupole_coupling_size_MHz": 0.118, "highest_NQR_line_MHz": 0.025}, "Zn": {"Vzz_1e21_V_per_m2": 1.0, "asymmetry": 0.0, "Vzz_axis": "along c", "isotope": "67Zn", "quadrupole_coupling_size_MHz": 2.96, "highest_NQR_line_MHz": 0.888}}}, "structure": {"cell": {"a": 4.124, "c": 10.277}, "sites": [["Ba", "2g", 0, 0, 0.3132], ["Ca", "1c", 0.5, 0.5, 0], ["Zn", "1d", 0.5, 0.5, 0.5]], "relaxed_in": "r²SCAN", "starting_structure": "a calculated one from the Alexandria database"}, "ground_state": {"method": "r²SCAN", "program": "dft", "energy_above_hull_meV_per_atom": null, "magnetic_order": "ferromagnetic", "kind_of_order_is_decided_in_this_method": false}, "notes_on_the_results": {"notes": ["At Ba and Ca, a coarser mesh of k-points may change the gradient by up to a quarter, or by 0.04 × 10²¹ V/m² where it is small.", "The remaining notes are on the crystal's structure and ground state.", "The magnetic order is undecided, since the lowest states are too close to rank with confidence. DFT often gives a metal weak moments that the real one lacks, so this one's may not be real.", "We don't give the energy above the hull, which is in doubt."]}, "run_times": {"this_property": ["r²SCAN single point with electric field gradients (4 atoms, 5,776 k-points, spin-polarised): 4.1 min on 16 vCPUs (Intel Xeon).", "r²SCAN single point with electric field gradients on a coarser k-mesh as a check (4 atoms, 2,250 k-points, spin-polarised): 4.7 min on 4 vCPUs (Intel Xeon).", "Together these used 85 vCPU-minutes."]}}